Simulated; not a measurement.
{"compound": "Al2(C7H10NO)2(Me)4", "formula": "C18H32Al2N2O2", "g_per_mol": 362.4, "ligands_with_charges_guessed_from_their_bond_lengths": {"C7H10NO": "[O-]N=C1CC2CCC1C2, bound by 1 N and 1 O to 2 metal atoms", "Me": "[CH3-], bound by 1 C"}, "crystal": "The start is a measured structure (at 153 K, Ullrich et al., 2006, doi:10.1039/b509511e; COD 7006386). As it's used here, it's in C2/c and is made of molecules, with 2 C18H32Al2N2O2 in a primitive cell.", "method": "Plane-wave PAW DFT in VASP 6.6.1, at 520 eV, without spin–orbit coupling. rev-vdW-DF2 relaxed the crystal, with its cell and in its starting symmetry unless a mode at Γ proved clearly unstable, and the free molecule. r²SCAN-D4, r²SCAN+rVV10 and, in all but the dearest crystals, PBE0-D4 are single points on those structures. The compound is taken to stay this crystal and to evaporate whole: melting, other crystal forms, the loss of a ligand and decomposition weren't calculated, so a value doesn't show that it can be sublimed. Each molecule is in a cube that keeps it over 9 Å from its images, with a dipole correction. The crystal's k-mesh is 2×2×2 for its energies, in a primitive cell of 8.2×10.4×12.5 Å, and repeats over at least 10.5 Å for its relaxation. PBE0's exact exchange is cut off at 7 Å in both phases. No other size of molecule was tried in the vapour. Its vibrations weren't calculated, so it has no vapour pressure, and the crystal's stability is untested.", "known_errors": ["In a check against measurements, rev-vdW-DF2 met our marks for enthalpies and temperatures, but missed our mark for changes between like compounds. They're mostly halides, carbonyls, cyclopentadienyls and β-diketonates, with no amide or alkoxide. Some vibrations, single points and gases' shapes were redone after its first scores.", "On 69 measured crystals the enthalpy's mean error was 13% in rev-vdW-DF2, 13% in r²SCAN-D4, 19% in r²SCAN+rVV10 and 11% in PBE0-D4, with biases of +8%, +3%, +17% and +3%. Part of that is the measurements', as two of one compound differ by 13% on average, in the 39 that have several. In rev-vdW-DF2 the change between 92 like pairs was off by 14 kJ/mol (81% of its mean size), with the right sign in 40 of the 53 changes of 10 kJ/mol or more.", "On 29, the kelvins at which a measured pressure is reached were off by 8%, 12%, 8% and 12%, in that order of methods, and the pressures by a mean 1.0, 1.6, 1.0 and 1.7 powers of ten. For the 16 metal-organics, hypothetical packings included, log10 of the calculated pressure over the measured one averaged +1.2, +1.9, +0.1 and +2.4, and 9 M(acac)3's entropies of sublimation were 12 to 20% too high, which r²SCAN+rVV10's high enthalpies offset.", "Hypothetical packings were off by 24% in 25 enthalpies and 15% in 6 temperatures, in rev-vdW-DF2. The worst temperature, ZrBr4's, was off by -44%.", "A second DFT program, our DFT code, repeated 44 early crystals' static energies on the same structures. It differed by a mean 1.5% in r²SCAN+rVV10, but was always lower in rev-vdW-DF2: by 4 to 7% for compounds with carbon, and by up to 18% for halides.", "In small crystals, 680 eV (six tested) or finer grids (five) moved the static energies by 0.6% at most. Another 3 Å on the least vacuum and the mesh's least repeat (eleven) moved them by up to 0.3%, or 2% in SbI3. A larger cell for the vibrations moved six crystals' entropies by up to 1.6%, and their lowest optical modes by up to 7%, but in 39 whose first cell had forces of over 0.04 eV/Å it moved the entropy by up to 6%, and in 17 of those a low mode by 10 to 58%. ", "For a random 30 early molecules of over 35 atoms, a longer search of the gas's shapes, from another seed, gained at most 0.6 kJ/mol (0.3% of the static energy). "], "spin": {"net_unpaired_electrons": "0", "about": "No other spin of the crystal's own molecule was calculated. The monomer's spin was chosen separately."}, "sublimation": [{"change": "Al2(C7H10NO)2(Me)4, crystal → Al2(C7H10NO)2(Me)4, gas", "static_energy_kJ_per_mol": {"rev-vdW-DF2": 153.7, "r²SCAN-D4": 137.8, "r²SCAN+rVV10": 157.3, "PBE0-D4": 132.5, "range": "24.8 kJ/mol, 17% of their mean size"}, "enthalpy_at_298_K_kJ_per_mol_guessed_as_2RT_less": {"rev-vdW-DF2": 148.8, "r²SCAN-D4": 132.8, "r²SCAN+rVV10": 152.3, "PBE0-D4": 127.6, "range": "24.7 kJ/mol, 18% of their mean size"}}, {"change": "1/2 Al2(C7H10NO)2(Me)4, crystal → AlC9H16NO (the monomer), gas", "static_energy_kJ_per_mol": {"rev-vdW-DF2": 173.8, "r²SCAN-D4": 172.3, "r²SCAN+rVV10": 183.5, "PBE0-D4": 172.3, "range": "11.2 kJ/mol, 6% of their mean size"}, "enthalpy_at_298_K_kJ_per_mol_guessed_as_2RT_less": {"rev-vdW-DF2": 168.8, "r²SCAN-D4": 167.3, "r²SCAN+rVV10": 178.6, "PBE0-D4": 167.4, "range": "11.3 kJ/mol, 7% of their mean size"}}], "parts_of_the_first_static_energy_kJ_per_mol": {"parting_the_rigid_molecules_in_rev-vdW-DF2": 160.8, "their_relaxing_in_the_gas_in_rev-vdW-DF2": -7.1, "the_D4_term_of_r²SCAN-D4": 87.5, "the_D4_term_of_PBE0-D4": 143.1}, "in_rev-vdW-DF2": {"mean_bonds_Å": {"measured": {"Al–O": 1.797, "Al–N": 1.964, "Al–C": 1.955}, "relaxed_crystal": {"Al–O": 1.824, "Al–N": 1.978, "Al–C": 1.981}, "gas": {"Al–O": 1.821, "Al–N": 1.988, "Al–C": 1.972}}, "crystal": {"density_g_per_cm3": 1.22, "short_contacts_between_molecules_Å": {"H···H": 2.08, "O···H": 2.48, "C···H": 2.82, "Al···C": 4.25}, "space_group": "C2/c", "hall_symbol": "-C 2yc", "cell_Å_and_degrees": [19.213, 8.191, 12.536, 90.0, 90.101, 90.0], "fractional_sites": "Al 0.0294 0.3107 0.9486; O 0.0172 0.3727 0.0871; N 0.0411 0.5314 0.8870; C 0.0898 0.6043 0.8352; C 0.0925 0.7816 0.8047; C 0.2085 0.5909 0.8944; C 0.2158 0.7764 0.8686; C 0.1799 0.6355 0.7098; C 0.1583 0.5280 0.8057; C 0.1690 0.7984 0.7692; C 0.1181 0.1873 0.9462; C 0.4442 0.7192 0.8827; H 0.0766 0.8624 0.8705; H 0.0570 0.8022 0.7366; H 0.2588 0.5269 0.8884; H 0.1878 0.5671 0.9747; H 0.1989 0.8551 0.9347; H 0.2703 0.8073 0.8505; H 0.2344 0.6147 0.6858; H 0.1451 0.6204 0.6408; H 0.1578 0.3952 0.7949; H 0.1789 0.9103 0.7233; H 0.1639 0.2591 0.9711; H 0.1292 0.1379 0.8660; H 0.1149 0.0815 0.0007; H 0.4440 0.5843 0.8838; H 0.4399 0.7561 0.7982; H 0.3960 0.7606 0.9227"}, "gas": {"Al2(C7H10NO)2(Me)4": {"search": "The learned potential OrbMol-v2 relaxed 24 shaken starts, with any groups turned, and no other isomer tried. DFT relaxed the shape that it has in the crystal's start, and the potential's lowest. They ended within 0.3 kJ/mol.", "ligand_atoms_at_bonding_distance": "Al has 2 C and 1 N and 1 O (×2)", "dipole_D": 0.0, "structure_Å": "Al 0.415 -1.356 1.063; Al -0.415 1.356 -1.063; O 0.483 0.432 1.398; O -0.483 -0.432 -1.398; N 0.536 -1.255 -0.919; N -0.536 1.255 0.919; C 1.319 -1.744 -1.814; C -1.319 1.744 1.814; C 1.262 -1.468 -3.293; C -1.262 1.468 3.293; C 3.749 -1.765 -1.736; C -3.749 1.765 1.736; C 3.760 -1.457 -3.266; C -3.760 1.457 3.266; C 2.503 -3.462 -2.881; C -2.503 3.462 2.881; C 2.485 -2.657 -1.557; C -2.485 2.657 1.557; C 2.518 -2.215 -3.790; C -2.518 2.215 3.790; C 2.056 -2.116 1.848; C -1.368 -2.106 1.449; C -2.056 2.116 -1.848; C 1.368 2.106 -1.449; H 1.250 -0.387 -3.507; H 0.328 -1.888 -3.710; H -1.250 0.387 3.507; H -0.328 1.888 3.710; H 4.639 -2.338 -1.433; H 3.705 -0.861 -1.112; H -4.639 2.338 1.433; H -3.705 0.861 1.112; H 3.698 -0.378 -3.477; H 4.678 -1.835 -3.740; H -3.698 0.378 3.477; H -4.678 1.835 3.740; H 3.405 -4.086 -2.975; H 1.609 -4.090 -3.018; H -3.405 4.086 2.975; H -1.609 4.090 3.018; H 2.450 -3.214 -0.615; H -2.450 3.214 0.615; H 2.524 -2.403 -4.872; H -2.524 2.403 4.872; H 2.126 -3.211 1.734; H 2.071 -1.916 2.934; H 2.981 -1.679 1.436; H -1.565 -2.172 2.533; H -1.486 -3.128 1.048; H -2.173 -1.498 1.001; H -2.126 3.211 -1.734; H -2.071 1.916 -2.934; H -2.981 1.679 -1.436; H 1.565 2.172 -2.533; H 1.486 3.128 -1.048; H 2.173 1.498 -1.001"}, "AlC9H16NO (the monomer)": {"search": "The learned potential OrbMol-v2 relaxed 40 shaken starts, with its groups turned and its ligands swung about the metal. DFT relaxed the shape that it has in the crystal's start, and the potential's lowest. The second ended lower, by 32.6 kJ/mol. A longer search with the potential, from another seed, then proposed a form. DFT relaxed that, which gained under 0.3 kJ/mol, if anything.", "net_unpaired_electrons": 0, "ligand_atoms_at_bonding_distance": "Al has 2 C and 1 N and 1 O", "dipole_D": 3.8, "structure_Å": "Al 1.958 -1.585 0.447; O 1.834 -0.006 -0.476; N 0.531 -0.385 -0.060; C -0.451 0.374 -0.361; C 2.500 -1.473 2.327; C 2.093 -3.225 -0.616; C -0.395 1.664 -1.141; C -2.216 1.163 1.136; C -2.196 2.523 0.370; C -2.605 0.752 -1.191; C -1.883 0.124 0.028; C -1.874 2.109 -1.084; H 2.240 -0.501 2.775; H 3.590 -1.603 2.441; H 2.028 -2.260 2.939; H 1.619 -3.117 -1.604; H 1.621 -4.085 -0.110; H 3.146 -3.505 -0.788; H 0.319 2.379 -0.703; H -0.055 1.461 -2.172; H -3.214 0.950 1.549; H -1.495 1.122 1.965; H -1.446 3.222 0.771; H -3.175 3.023 0.425; H -3.693 0.829 -1.041; H -2.402 0.221 -2.134; H -2.115 -0.916 0.286; H -2.140 2.862 -1.838"}}}, "run_times": ["r²SCAN single point on a molecule, to choose its spin, in VASP, 2 runs (28 to 56 atoms): 65 to 107 s each on 16 vCPUs (AMD EPYC).", "rev-vdW-DF2 relaxation of a crystal and its cell in VASP (112 atoms): 1,050 s on 16 vCPUs (AMD EPYC).", "single points on a crystal, up to r²SCAN+rVV10, in VASP (112 atoms): 874 s on 16 vCPUs (Intel Xeon).", "single points on a crystal, up to PBE0, in VASP (112 atoms): 18,427 s on 16 vCPUs (AMD EPYC).", "rev-vdW-DF2 single point on a molecule in its crystal's shape, in VASP (56 atoms): 167 s on 16 vCPUs (Intel Xeon).", "a search of a molecule's shapes, with the learned potential OrbMol-v2, 3 runs (28 to 56 atoms): 90 to 145 s each on 8 vCPUs (AMD EPYC, Intel Xeon).", "rev-vdW-DF2 relaxation of a molecule in VASP, 5 runs (28 to 56 atoms): 403 to 1,269 s each on 16 vCPUs (AMD EPYC, Intel Xeon).", "single points on a molecule, up to r²SCAN+rVV10, in VASP, 2 runs (28 to 56 atoms): 236 to 605 s each on 16 vCPUs (AMD EPYC).", "single points on a molecule, up to PBE0, in VASP, 2 runs (28 to 56 atoms): 249 to 623 s each on 16 vCPUs (AMD EPYC)."]}